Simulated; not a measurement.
{"formula": "La2PdSi3", "space_group": "Imm2", "property": "relaxed structure and formation energy", "method": {"name": "r²SCAN", "program": "dft", "known_error": "On alloys and other crystals with few anions or none in our tests, it missed measured formation enthalpies by 0.05 eV per atom and volumes by 1.5% on average. Its competing phases and elements may have used any of our builds. Put on one zero, their energies agreed within 0.13 meV per atom in nine of ten, but about one magnetic run in fifty ended in another state."}, "notes": ["A learned potential took the relaxation's first steps, and DFT finished it. No distortion of lower symmetry was looked for, except any that an order of spins or orbitals brings, so the crystal may be unstable against one.", "The hull is built from a list of measured and predicted phases of these elements, in the same method. Most of those were relaxed by a learned potential and then loosely by DFT, which in a few left the potential's cell as it was.", "In our tests the cohesive energies of 22 transition metals missed by 0.4 eV per atom on average, and a compound carries its elements' errors in proportion.", "The states at the Fermi level are averaged over about 0.1 eV.", "A label such as La1 counts that element's sites, in the structure's order.", "The formation energy is relative to double hcp La, fcc Pd (ferromagnetic in r²SCAN, unlike the real metal; the moments lower that metal by about 10 meV per Pd atom) and diamond Si."], "structure": {"cell": {"a": 4.166, "b": 4.355, "c": 14.478}, "sites": [["La", "2a", 0, 0, 0], ["La", "2b", 0, 0.5, 0.2532], ["Pd", "2a", 0, 0, 0.5849], ["Si", "2a", 0, 0, 0.4181], ["Si", "2b", 0, 0.5, 0.6675], ["Si", "2b", 0, 0.5, 0.8313]], "relaxed_in": "r²SCAN", "before_relaxation": {"source": "a guess, made by putting other elements into another crystal's structure, and relaxing or resizing it with learned potentials", "space_group": "Imm2", "cell": {"a": 4.148, "b": 4.36, "c": 14.449}, "sites": [["La", "2a", 0, 0, 0], ["La", "2b", 0, 0.5, 0.2543], ["Pd", "2a", 0, 0, 0.5882], ["Si", "2a", 0, 0, 0.4206], ["Si", "2b", 0, 0.5, 0.669], ["Si", "2b", 0, 0.5, 0.8327]]}}, "values": {"formation_energy_eV_per_atom": -0.938, "energy_above_hull_meV_per_atom": 46, "cohesive_energy_eV_per_atom": 5.27, "band_gap_eV": 0.0, "states_at_fermi_level_per_eV_per_atom": 0.38, "unenhanced_sommerfeld_coefficient_mJ_per_K2_per_mol_of_atoms": 0.9, "density_g_per_cm3": 5.92, "volume_Å3_per_atom": 21.89, "magnetic_order": "none", "dimensions_of_bonding": 3, "is_polar": true, "nearest_neighbours_Å": {"Si–Si": 2.37, "Pd–Si": 2.41, "La–Si": 3.2, "La–Pd": 3.21}, "neighbours": {"La1": "8 Si (2 at 3.20, 4 at 3.24 and 2 at 3.27 Å) and 4 Pd at 3.25 Å", "La2": "2 Pd at 3.21 Å and 10 Si (4 at 3.22, 2 at 3.23 and 4 at 3.26 Å)", "Pd": "3 Si (1 at 2.41 and 2 at 2.48 Å) and 6 La (2 at 3.21 and 4 at 3.25 Å)", "Si1": "1 Pd at 2.41 Å, 2 Si at 2.43 Å and 6 La (2 at 3.23 and 4 at 3.24 Å)", "Si2": "1 Si at 2.37 Å, 2 Pd at 2.48 Å and 6 La (2 at 3.20 and 4 at 3.26 Å)", "Si3": "3 Si (1 at 2.37 and 2 at 2.43 Å) and 6 La (4 at 3.22 and 2 at 3.27 Å)"}, "lowest_mixture_of_other_formulas": [{"formula": "La3Pd2Si4", "space_group": "C2/m", "share_of_atoms": 0.682, "formation_energy_eV_per_atom": -0.966, "structure_is_from": "Alexandria"}, {"formula": "La6Si11", "space_group": "P2_1/c", "share_of_atoms": 0.258, "formation_energy_eV_per_atom": -0.733, "structure_is_by_analogy": true}, {"formula": "LaPdSi2", "space_group": "Cmcm", "share_of_atoms": 0.061, "formation_energy_eV_per_atom": -0.897, "structure_is_by_analogy": true}], "energy_above_that_mixture_meV_per_atom": -36}, "notes_on_the_results": {"notes": ["The crystal lies 46 meV per atom above another structure of this formula, one built by analogy with a form of Tb₂PdSi₃, in space group P6/mmm. That structure has a formation energy of −0.984 eV per atom and 22.1 Å³ per atom, and is listed with 12 atoms in its primitive cell. On its own mesh of k-points, that structure's gap is zero in r²SCAN.", "The relaxed crystal is itself among the listed phases, one built by analogy with a form of Sm₂PdSi₃.", "No lower state came from starting with parallel spins."]}, "run_times": {"relaxation_and_ground_state": ["The learned potential PET-MAD, first guess at the structure, which DFT may not use (6 atoms): 18 s on 4 vCPUs (AMD EPYC).", "r²SCAN single point, 5 runs (6 atoms): from 8 s (243 k-points, light settings) to 20 s (720 k-points) on 4 vCPUs (AMD EPYC), summing to 71 s.", "r²SCAN relaxation (6 atoms, 288 k-points, 5 steps): 22 s on 4 vCPUs (AMD EPYC).", "r²SCAN single point with band energies (6 atoms, 336 k-points, bands at 296 k-points): 10 s on 16 vCPUs (AMD EPYC).", "Together these used 10 vCPU-minutes."]}}